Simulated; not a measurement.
{"property": "XPS core-level shifts at a defect", "host": "bixbyite In₂O₃", "formula": "In2O3", "space_group": "Ia-3", "defect": "C on a site of O next to an interstitial H", "symbol": "C_O–H_i(-1)", "charge": -1, "series": ["Core-level shifts of the host's atoms around a guest on a site of O next to an interstitial H in bixbyite In₂O₃"], "method": "Every value is calculated by DFT, and not measured, in the plane-wave PAW program VASP 6.6.1. The cell has 160 sites, on a lattice from r²SCAN in our DFT code, with one mean-value k-point, a cutoff of 410 eV and the PAW files C, H, In_d and O. The start is the lowest state of this charge in an earlier search of many sites, shapes and spins, in r²SCAN and HSE06. Its relaxation is in the meta-GGA r²SCAN, as a closed shell. That state's bonds, charges and core levels are used to choose at most three atoms, within 5.5 Å of the defect. On that structure, r²SCAN, the screened hybrid HSE06 and the GGA PBEsol give each one's binding energy as the difference of two total energies (ΔSCF), without and with a whole core hole. Its electron leaves the cell, the valence electrons relax, and the atoms and the other core electrons are held. The hole has no spin, and there is no spin–orbit coupling. Such an energy holds a constant of the PAW file, so only its shift is given, from a reference in the same supercell. Our own code aligns each cell with the perfect one by its far atoms' core levels, and takes out the potential of a charged defect's images, as Kumagai and Oba's point charges (Phys. Rev. B 89, 195205) in the crystal's calculated static permittivity. Bader charges are from critic2, with the smooth valence density summed in the whole density's basins, so they can differ from all-electron ones. The warm-ups start from neutral atoms' density, which in a charged cell draws a harmless warning from VASP's mixer (BRMIX).", "definitions": "A positive shift is to a higher binding energy. It's that between two peaks of one sample, with one Fermi level, in the limit of few defects. A defect that moves the Fermi level also moves all the peaks together, which isn't counted. A charged defect's own potential is counted, with no screening by free carriers or by a nearby defect of the other sign. The initial-state part is from the Kohn–Sham core level in the ground state, and the screening part is the rest, which is negative where the electrons screen the hole better than at the reference. The final state is the one that an SCF with a closed shell reached, and there are no satellites, widths or intensities. Few atoms lie beside a dilute defect, so a shift doesn't show that its peak could be seen. A small v is a vacancy.", "lab_check": "This method missed its lab check, whose mark was a mean miss of 25%. On 36 shifts of a host's atom with one or two known bonds changed, r²SCAN's mean miss was 0.63 eV, or 56% of the measured shifts' mean size (59% in HSE06 and 52% in PBEsol). Of the 34 that were measured at 0.3 eV or more, it gave 33 the right sign and 1 almost no shift, but it gave the smaller shift of Si–H in silicon the wrong sign. All are lines of O, C, Si, Ge or As, so no metal's line was checked, and none was measured at a lone defect in a bulk crystal. They are of the same bond at a surface, at an interface or in a film, where its strain, screening and charge differ. Our shift was too large in 13 of the 14 where our defect was charged (mostly O–H), and too small in 15 of the 22 where it was neutral. On 6 shifts between two forms of a guest, mostly in heavily doped or implanted samples, r²SCAN's mean miss was 2.55 eV (89%), with every sign right. Most of that miss is from two shifts in SiO₂ between forms of opposite charge, which it made about 2.5 times too large.", "known_error": "In our tests in r²SCAN, a cell about twice as large moved 35 shifts at 16 charged defects by a mean 0.02 eV (1.5% of their mean size) and at most 0.08, and 12 shifts at 6 neutral ones by a mean 0.04 eV (6%) and at most 0.15, at a deep defect in silicon. A cutoff of 600 eV with harder PAW files for the light elements moved 20 shifts by a mean 0.01 eV (0.7%). Like atoms' core levels in the perfect cells differ by up to 0.04 eV, and mostly by under 0.01, so a shift of under 0.1 eV means little. Searching 61 defects again, with three times the random moves, found a lower state at 7 of their 183 stable charges (4%).", "notes": ["H has no core level."], "lines": [{"line": "C 1s", "atom": "C2", "which": "the defect's own C", "neighbours_in_r²SCAN": "1 H at 1.10 Å and 4 In at 2.15 to 2.32 Å", "Bader_charge_in_r²SCAN_e": -1.26, "against": "the line of C_O(+2) in the same crystal", "no_value": {"r²SCAN": "Its reference gave no value. With the core hole, the electrons didn't pass our tests of convergence."}}, {"line": "In 3d", "atom": "In4", "which": "the In whose bonds the defect changes most, or one of several such, which is on or near a site of its own, 2.2 Å from the nearest part of the defect", "neighbours_in_r²SCAN": "1 C at 2.15 Å and 5 O at 2.20 to 2.28 Å", "Bader_charge_in_r²SCAN_e": 1.75, "against": "the line of In on the same kind of site in the perfect crystal", "shift_eV": {"r²SCAN": -0.75, "HSE06": -0.78, "PBEsol": -0.68}, "shift_from_the_mean_line_of_all_its_sites_eV": {"r²SCAN": -0.74, "HSE06": -0.76, "PBEsol": -0.67}, "agreement_between_methods": "The three methods agree on the sign. They span 0.10 eV, or 14% of their mean size.", "parts_in_r²SCAN_eV": {"initial_state": -0.5, "screening": -0.25}, "alignment_and_images_included_in_r²SCAN_eV": -0.26, "reference_sites_in_r²SCAN": [{"share": 0.25, "neighbours": "6 O at 2.18 Å", "Bader_charge_e": 1.94, "shift_from_the_mean_eV": -0.04}, {"is_this_atom's": true, "share": 0.75, "neighbours": "6 O at 2.13 to 2.23 Å", "Bader_charge_e": 1.93, "shift_from_the_mean_eV": 0.01}]}, {"line": "O 1s", "atom": "O10", "which": "of the O at and around the defect, the one with the largest initial-state shift, which is on or near a site of its own, 2.8 Å from the nearest part of the defect", "neighbours_in_r²SCAN": "4 In at 2.09 to 2.36 Å", "Bader_charge_in_r²SCAN_e": -1.3, "against": "the line of O in the perfect crystal", "shift_eV": {"r²SCAN": -0.79, "HSE06": -0.82, "PBEsol": -0.74}, "agreement_between_methods": "The three methods agree on the sign. They span 0.08 eV, or 10% of their mean size.", "parts_in_r²SCAN_eV": {"initial_state": -0.72, "screening": -0.07}, "alignment_and_images_included_in_r²SCAN_eV": -0.25, "reference_sites_in_r²SCAN": [{"neighbours": "4 In at 2.13 to 2.23 Å", "Bader_charge_e": -1.29}]}], "structure_in_r²SCAN": {"shape": "One H lies between the sites, with 1 C at 1.10 Å, 1 O at 2.09 Å and 3 In at 2.29 to 2.44 Å. One C lies on a 4-fold site of O, with 1 H at 1.10 Å and 4 In at 2.15 to 2.32 Å. Those two atoms are 1.10 Å apart.", "largest_force_eV_per_Å": 0.03, "nearest_and_most_shifted_atoms": {"columns": "atom, x, y and z (Å from the defect's middle), Bader charge (e), and initial-state shift (eV; C 1s, In 3d and O 1s) from its own site in the perfect crystal, or for one of the defect's own atoms from its reference", "rows": ["H1 0.318 -0.285 0.345 +0.02 –", "C2 -0.318 0.285 -0.344 -1.26 -6.23", "O3 1.870 0.367 1.589 -1.29 -0.54", "In4 0.682 1.971 0.543 +1.75 -0.50", "In5 0.343 -0.966 -1.997 +1.76 -0.64", "In6 -1.891 -0.978 0.531 +1.78 -0.49", "In7 -1.807 1.543 -1.598 +1.88 -0.23", "O8 -0.512 -1.989 2.019 -1.29 -0.48", "O9 1.911 -1.992 -0.885 -1.29 -0.47", "O10 -0.906 -2.538 -0.761 -1.30 -0.72", "In11 1.022 -0.975 3.093 +1.92 -0.27", "In12 0.671 -3.195 0.547 +1.92 -0.39", "In13 3.218 -0.984 0.552 +1.93 -0.27", "O14 -0.935 0.510 -3.264 -1.29 -0.58", "O15 -3.269 0.018 -0.900 -1.29 -0.47", "O16 -0.546 3.241 -0.898 -1.29 -0.51"]}, "references": {"C_O(+2)": "One C lies between the sites, with 2 O at 1.28 to 1.31 Å and 2 In at 2.21 to 2.59 Å. A 4-fold site of O is empty, 2.30 Å from the C. Of the host's other atoms, these have drawn apart: In–O from 2.23 to 3.11 Å and O–In from 2.18 to 2.90 Å."}, "primitive_cell_Å": ["5.0785 5.0785 5.0785", "5.0785 -5.0785 -5.0785", "-5.0785 5.0785 -5.0785"], "supercell_matrix": [[-1, 1, 0], [-1, -1, -2], [-1, -2, -1]], "nearest_image_Å": 14.4}, "run_times": ["r²SCAN relaxation in VASP, with core levels and a triplet's single point, 2 runs (160 to 161 atoms): 799 to 2,293 s each on 16 vCPUs (AMD EPYC).", "r²SCAN relaxation of the perfect cell in VASP, with core levels and Bader charges (160 atoms): 545 s on 16 vCPUs (AMD EPYC).", "r²SCAN single point in VASP, and its Bader charges in critic2, 3 runs (160 to 161 atoms): 387 to 965 s each on 16 vCPUs (AMD EPYC).", "r²SCAN single points without a core hole and with each, in VASP, from a semilocal warm-up, 4 runs (160 to 161 atoms): 1,473 to 5,791 s each on 16 vCPUs (AMD EPYC).", "r²SCAN single points without a core hole and with each, in VASP, from a semilocal warm-up (160 atoms): 2,080 s on 32 vCPUs (Intel Xeon).", "HSE06 single point without a core hole, in VASP, from a semilocal warm-up, 2 runs (160 to 161 atoms): 1,614 to 1,956 s each on 16 vCPUs (Intel Xeon).", "HSE06 single point with a core hole, in VASP, from a semilocal warm-up, 5 runs (160 to 161 atoms): 1,408 to 2,764 s each on 16 vCPUs (AMD EPYC, Intel Xeon).", "PBEsol single points without a core hole and with each, in VASP, from a semilocal warm-up, 3 runs (160 to 161 atoms): 446 to 1,413 s each on 16 vCPUs (AMD EPYC, Intel Xeon).", "PBEsol single point without a core hole, in VASP, from a semilocal warm-up (160 atoms): 215 s on 16 vCPUs (AMD EPYC)."]}